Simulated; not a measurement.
{"material": "Os(0001) on ZrSi(210) (FeB structure)", "family": "metal films on silicides and a germanide", "design": {"metal": "Os(0001)", "substrate": "ZrSi(210)"}, "interface": "Os(0001) on ZrSi(210) (FeB structure)", "metal_structure": "hcp", "model": "A clean film on a clean face, at 0 K. It is strained to a common cell with at least six of its atoms to a layer, and never to a smaller one or a multiple of that, even where the two lattices match, so it usually meets the face at many different sites. The work of adhesion is the work to part them, or twice the metal's surface energy if that is less. The contact angle follows from it by the Young–Dupré equation.", "method": "r²SCAN+rVV10 with PAW at 450 eV, in the DFT code. The learned potential PET-MAD searched for the face's reconstruction and the film's placing, and DFT relaxed the lowest that it found, with the ceramic's lower half held and the film's outer layers rigid. There is no dipole correction. Each material's crystal and surface energy, and an insulator's band edges, were calculated once beforehand, and aren't among this design's timed runs.", "check_against_measurements": {"summary": "No measurement of wetting was found for these crystals, so the values are unchecked. On insulating oxides and halides, the same method's changes were 0.73 J/m² off, against 0.84 for predicting none.", "properties": {}}, "known_limit": "The work to part is the strained film's, while the metal's surface energy is the unstrained one. The contact angle, the cap on the work of adhesion and any interface energy therefore mix the two, and may be biased where the strain changes the film's area by over 5%, as it does in this cell. The size of that bias wasn't calculated.", "work_of_adhesion_J_per_m2": 4.01, "work_to_part_J_per_m2": 4.01, "work_to_part_before_sides_relax_J_per_m2": 4.67, "work_to_part_by_PET_MAD_J_per_m2": 3.32, "given_back_as_sides_relax_J_per_m2": {"film": 0.42, "ceramic": 0.23}, "contact_angle_degrees": 84, "metal_surface_energy_J_per_m2": 3.64, "ceramic_surface_energy_mean_of_both_faces_J_per_m2": 1.79, "first_layer_above_highest_ceramic_atom_angstrom": 1.91, "first_layer_to_nearest_ceramic_atom": {"Os–Si": {"least_angstrom": 2.31, "mean_angstrom": 2.62, "film_atoms": 18, "film_atoms_near_the_least": 9, "near_means_within_angstrom": 0.35}, "Os–Zr": {"least_angstrom": 2.63, "mean_angstrom": 2.92, "film_atoms": 18, "film_atoms_near_the_least": 11, "near_means_within_angstrom": 0.35}}, "in_the_top_angstrom_of_a_cell_of_the_bare_face": "4 Si and 4 Zr", "area_angstrom2": 109.4, "film_principal_strains": [0.0019, -0.0605], "angle_as_laid_between_film_shortest_in_plane_bond_and_face_shortest_repeat_degrees": 0.0, "k_mesh": [5, 2, 1], "crystals": ["ZrSi is indexed in Pnma, with a = 6.993 Å, b = 3.785 Å, c = 5.306 Å, as DFT relaxed it. It started from the Materials Project's entry mp-893, which PET-MAD relaxed first."], "structure_relaxed_by_PET_MAD": {"cell_angstrom": [[0.0, 5.306, 0.0], [-20.613, 0.0, 0.0], [0.0, 0.0, 28.291]], "elements": ["Si", "Si", "Si", "Si", "Zr", "Zr", "Zr", "Zr", "Zr", "Zr", "Zr", "Zr", "Si", "Si", "Si", "Si", "Si", "Si", "Si", "Si", "Zr", "Zr", "Zr", "Zr", "Zr", "Zr", "Zr", "Zr", "Si", "Si", "Si", "Si", "Si", "Si", "Si", "Si", "Zr", "Zr", "Zr", "Zr", "Zr", "Zr", "Zr", "Zr", "Si", "Si", "Si", "Si", "Si", "Si", "Si", "Si", "Zr", "Zr", "Zr", "Zr", "Zr", "Zr", "Zr", "Zr", "Si", "Si", "Si", "Si", "Os", "Os", "Os", "Os", "Os", "Os", "Os", "Os", "Os", "Os", "Os", "Os", "Os", "Os", "Os", "Os", "Os", "Os", "Os", "Os", "Os", "Os", "Os", "Os", "Os", "Os", "Os", "Os", "Os", "Os", "Os", "Os", "Os", "Os", "Os", "Os", "Os", "Os", "Os", "Os", "Os", "Os", "Os", "Os", "Os", "Os", "Os", "Os", "Os", "Os", "Os", "Os", "Os", "Os", "Os", "Os", "Os", "Os", "Os", "Os", "Os", "Os", "Os", "Os", "Os", "Os", "Os", "Os", "Os", "Os", "Os", "Os"], "positions_angstrom": [[-3.272, 1.898, 5.5], [-13.578, 1.898, 5.5], [-8.425, 0.754, 5.5], [-18.731, 0.754, 5.5], [-0.593, 2.005, 5.85], [-10.899, 2.005, 5.85], [-5.746, 0.648, 5.85], [-16.052, 0.648, 5.85], [-2.663, 4.64, 6.326], [-12.97, 4.64, 6.326], [-7.816, 3.319, 6.326], [-18.122, 3.319, 6.326], [-5.083, 3.349, 6.205], [-15.389, 3.349, 6.205], [-10.236, 4.609, 6.206], [-20.542, 4.609, 6.206], [-6.059, 1.963, 8.141], [-16.365, 1.963, 8.141], [-0.906, 0.69, 8.142], [-11.212, 0.69, 8.142], [-3.336, 1.999, 8.307], [-13.642, 1.999, 8.307], [-8.488, 0.654, 8.307], [-18.795, 0.654, 8.307], [-5.422, 4.644, 8.825], [-15.728, 4.644, 8.825], [-0.268, 3.316, 8.825], [-10.575, 3.316, 8.825], [-7.848, 3.38, 8.988], [-18.154, 3.38, 8.988], [-2.694, 4.579, 8.988], [-13.001, 4.579, 8.988], [-8.773, 1.92, 10.731], [-19.083, 1.902, 10.728], [-3.602, 0.761, 10.714], [-13.932, 0.73, 10.7], [-6.028, 2.036, 10.821], [-16.37, 1.974, 10.896], [-0.903, 0.653, 10.878], [-11.213, 0.648, 10.92], [-8.11, 4.626, 11.408], [-18.434, 4.616, 11.474], [-2.938, 3.343, 11.473], [-13.266, 3.302, 11.469], [-0.24, 3.315, 11.531], [-10.542, 3.309, 11.564], [-5.353, 4.638, 11.486], [-15.7, 4.616, 11.557], [-6.355, 0.76, 13.127], [-16.697, 0.646, 13.487], [-1.237, 1.966, 13.423], [-11.474, 1.96, 13.639], [-8.773, 1.925, 13.552], [-19.168, 1.896, 13.514], [-3.656, 0.79, 13.525], [-13.883, 0.651, 13.44], [-0.634, 4.658, 13.822], [-10.785, 4.648, 13.855], [-5.613, 3.34, 13.78], [-16.153, 3.246, 13.852], [-3.014, 3.502, 14.258], [-13.36, 3.344, 14.22], [-7.978, 4.535, 14.085], [-18.65, 4.5, 14.206], [-6.326, 8.947, 16.325], [-6.327, 6.233, 15.484], [-8.584, 4.889, 16.313], [-8.476, 7.522, 16.358], [-10.843, 6.068, 16.267], [-13.115, 4.631, 16.253], [-10.837, 8.608, 16.229], [-13.154, 7.178, 16.208], [-15.46, 5.698, 15.642], [-17.626, 4.271, 16.322], [-15.351, 8.422, 16.357], [-17.642, 6.929, 16.247], [-19.934, 5.505, 16.192], [-22.335, 3.93, 16.279], [-19.966, 8.156, 16.172], [-22.296, 6.6, 16.149], [-24.643, 5.122, 16.241], [-24.648, 7.729, 16.194], [-5.506, 5.038, 18.423], [-5.501, 7.655, 18.446], [-7.763, 6.2, 18.453], [-7.792, 8.868, 18.466], [-10.07, 7.375, 18.469], [-12.358, 5.92, 18.43], [-10.107, 4.708, 18.418], [-12.363, 8.558, 18.393], [-14.64, 7.07, 18.461], [-16.92, 5.616, 18.44], [-14.637, 4.48, 18.432], [-16.935, 8.244, 18.428], [-19.22, 6.816, 18.396], [-21.516, 5.332, 18.365], [-19.234, 4.152, 18.386], [-21.52, 7.956, 18.386], [-23.818, 6.479, 18.361], [-23.837, 3.818, 18.417], [-6.256, 8.969, 20.636], [-6.256, 6.316, 20.636], [-8.547, 4.842, 20.636], [-8.547, 7.496, 20.636], [-10.837, 6.022, 20.636], [-13.127, 4.548, 20.636], [-10.837, 8.675, 20.636], [-13.127, 7.201, 20.636], [-15.418, 5.727, 20.636], [-17.708, 4.253, 20.636], [-15.418, 8.38, 20.636], [-17.708, 6.906, 20.636], [-19.998, 5.432, 20.636], [-22.288, 3.958, 20.636], [-19.998, 8.085, 20.636], [-22.288, 6.611, 20.636], [-24.579, 5.137, 20.636], [-24.579, 7.79, 20.636], [-5.493, 5.039, 22.791], [-5.493, 7.692, 22.791], [-7.783, 6.218, 22.791], [-7.783, 8.871, 22.791], [-10.074, 7.397, 22.791], [-12.364, 5.923, 22.791], [-10.074, 4.744, 22.791], [-12.364, 8.576, 22.791], [-14.654, 7.102, 22.791], [-16.944, 5.628, 22.791], [-14.654, 4.449, 22.791], [-16.944, 8.282, 22.791], [-19.235, 6.808, 22.791], [-21.525, 5.334, 22.791], [-19.235, 4.155, 22.791], [-21.525, 7.987, 22.791], [-23.815, 6.513, 22.791], [-23.815, 3.86, 22.791]]}, "structure_relaxed_by_DFT": {"cell_angstrom": [[0.0, 5.306, 0.0], [-20.613, 0.0, 0.0], [0.0, 0.0, 28.291]], "elements": ["Si", "Si", "Si", "Si", "Zr", "Zr", "Zr", "Zr", "Zr", "Zr", "Zr", "Zr", "Si", "Si", "Si", "Si", "Si", "Si", "Si", "Si", "Zr", "Zr", "Zr", "Zr", "Zr", "Zr", "Zr", "Zr", "Si", "Si", "Si", "Si", "Si", "Si", "Si", "Si", "Zr", "Zr", "Zr", "Zr", "Zr", "Zr", "Zr", "Zr", "Si", "Si", "Si", "Si", "Si", "Si", "Si", "Si", "Zr", "Zr", "Zr", "Zr", "Zr", "Zr", "Zr", "Zr", "Si", "Si", "Si", "Si", "Os", "Os", "Os", "Os", "Os", "Os", "Os", "Os", "Os", "Os", "Os", "Os", "Os", "Os", "Os", "Os", "Os", "Os", "Os", "Os", "Os", "Os", "Os", "Os", "Os", "Os", "Os", "Os", "Os", "Os", "Os", "Os", "Os", "Os", "Os", "Os", "Os", "Os", "Os", "Os", "Os", "Os", "Os", "Os", "Os", "Os", "Os", "Os", "Os", "Os", "Os", "Os", "Os", "Os", "Os", "Os", "Os", "Os", "Os", "Os", "Os", "Os", "Os", "Os", "Os", "Os", "Os", "Os", "Os", "Os", "Os", "Os"], "positions_angstrom": [[-3.272, 1.898, 5.5], [-13.578, 1.898, 5.5], [-8.425, 0.754, 5.5], [-18.731, 0.754, 5.5], [-0.593, 2.005, 5.85], [-10.899, 2.005, 5.85], [-5.746, 0.648, 5.85], [-16.052, 0.648, 5.85], [-2.663, 4.64, 6.326], [-12.97, 4.64, 6.326], [-7.816, 3.319, 6.326], [-18.122, 3.319, 6.326], [-5.083, 3.349, 6.205], [-15.389, 3.349, 6.205], [-10.236, 4.609, 6.206], [-20.542, 4.609, 6.206], [-6.059, 1.963, 8.141], [-16.365, 1.963, 8.141], [-0.906, 0.69, 8.142], [-11.212, 0.69, 8.142], [-3.336, 1.999, 8.307], [-13.642, 1.999, 8.307], [-8.488, 0.654, 8.307], [-18.795, 0.654, 8.307], [-5.422, 4.644, 8.825], [-15.728, 4.644, 8.825], [-0.268, 3.316, 8.825], [-10.575, 3.316, 8.825], [-7.848, 3.38, 8.988], [-18.154, 3.38, 8.988], [-2.694, 4.579, 8.988], [-13.001, 4.579, 8.988], [-8.825, 1.886, 10.74], [-19.121, 1.907, 10.715], [-3.648, 0.754, 10.708], [-13.97, 0.747, 10.711], [-6.101, 1.99, 10.861], [-16.42, 1.983, 10.906], [-0.949, 0.665, 10.879], [-11.264, 0.635, 10.954], [-8.182, 4.582, 11.43], [-18.492, 4.64, 11.459], [-3.003, 3.338, 11.44], [-13.366, 3.324, 11.44], [-0.29, 3.333, 11.504], [-10.616, 3.276, 11.543], [-5.426, 4.618, 11.483], [-15.772, 4.646, 11.527], [-6.453, 0.653, 13.236], [-16.788, 0.723, 13.563], [-1.308, 1.98, 13.398], [-11.623, 1.921, 13.861], [-8.911, 1.733, 13.585], [-19.243, 1.929, 13.462], [-3.733, 0.787, 13.478], [-14.032, 0.686, 13.438], [-0.682, 4.678, 13.758], [-10.961, 4.606, 13.789], [-5.65, 3.248, 13.721], [-16.277, 3.345, 13.793], [-3.048, 3.535, 14.22], [-13.582, 3.375, 14.17], [-8.084, 4.251, 14.116], [-18.73, 4.522, 14.17], [-6.335, 9.033, 16.218], [-6.303, 6.363, 15.61], [-8.583, 4.978, 16.25], [-8.52, 7.606, 16.263], [-10.836, 6.1, 16.183], [-13.101, 4.664, 16.173], [-10.862, 8.659, 16.153], [-13.144, 7.232, 16.16], [-15.474, 5.707, 15.762], [-17.671, 4.307, 16.261], [-15.381, 8.436, 16.264], [-17.685, 6.974, 16.106], [-19.978, 5.539, 16.151], [-22.328, 4.001, 16.228], [-20.013, 8.191, 16.101], [-22.323, 6.646, 16.036], [-24.665, 5.171, 16.163], [-24.652, 7.8, 16.163], [-5.518, 5.091, 18.361], [-5.515, 7.725, 18.367], [-7.773, 6.27, 18.381], [-7.795, 8.922, 18.386], [-10.082, 7.428, 18.393], [-12.371, 5.97, 18.348], [-10.114, 4.767, 18.352], [-12.374, 8.618, 18.332], [-14.658, 7.123, 18.386], [-16.948, 5.674, 18.368], [-14.671, 4.51, 18.348], [-16.941, 8.301, 18.346], [-19.242, 6.861, 18.324], [-21.537, 5.391, 18.32], [-19.254, 4.196, 18.321], [-21.537, 8.016, 18.327], [-23.841, 6.533, 18.309], [-23.852, 3.883, 18.344], [-6.272, 9.028, 20.519], [-6.272, 6.375, 20.519], [-8.563, 4.902, 20.519], [-8.563, 7.555, 20.519], [-10.853, 6.081, 20.519], [-13.143, 4.607, 20.519], [-10.853, 8.734, 20.519], [-13.143, 7.26, 20.519], [-15.434, 5.786, 20.519], [-17.724, 4.312, 20.519], [-15.434, 8.439, 20.519], [-17.724, 6.965, 20.519], [-20.014, 5.491, 20.519], [-22.304, 4.017, 20.519], [-20.014, 8.144, 20.519], [-22.304, 6.67, 20.519], [-24.595, 5.196, 20.519], [-24.595, 7.849, 20.519], [-5.509, 5.098, 22.674], [-5.509, 7.751, 22.674], [-7.799, 6.277, 22.674], [-7.799, 8.93, 22.674], [-10.09, 7.456, 22.674], [-12.38, 5.982, 22.674], [-10.09, 4.803, 22.674], [-12.38, 8.636, 22.674], [-14.67, 7.162, 22.674], [-16.96, 5.688, 22.674], [-14.67, 4.508, 22.674], [-16.96, 8.341, 22.674], [-19.251, 6.867, 22.674], [-21.541, 5.393, 22.674], [-19.251, 4.214, 22.674], [-21.541, 8.046, 22.674], [-23.831, 6.572, 22.674], [-23.831, 3.919, 22.674]]}, "notes_on_the_results": {"warnings": ["The ceramic itself would cleave for less than the work of adhesion, at 3.58 J/m²."]}, "run_times": ["search of a film's placings with PET-MAD (136 atoms): 170 s on 16 vCPUs (AMD EPYC).", "r²SCAN+rVV10 relaxation of a slab, 5 runs (64 to 136 atoms): 59 to 1,804 s each on 16 vCPUs (AMD EPYC, Intel Xeon)."]}